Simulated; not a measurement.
{"formula": "CaLa2ZrO6", "space_group": "R-3", "property": "surface energy and band edges", "of": {"face": "(1 1 -2 0)", "termination": "O, with O at 0.30 Å, O at 0.66 Å and CaLa2Zr at 1.32 Å beneath it as cut"}, "method": {"name": "r²SCAN on a slab", "program": "dft"}, "notes": ["The cut breaks 8.0 La–O (2.35 to 2.71 Å), 4.0 Ca–O (2.32 Å) and 4.0 Zr–O (2.10 Å) bonds per nm², besides 4.0 La–O (3.35 Å) contacts, for the two new faces together.", "The slab is bare and stoichiometric. A learned potential (PET-OMat) chose its cut and starting positions, from which r²SCAN relaxed it, with its middle held.", "The remaining notes are on the crystal's structure and ground state.", "The gap in r²SCAN is typically 20 to 30% too narrow, by our tests."], "caution": "Some of these results are doubtful; see the notes after them.", "structure": {"cell": {"a": 5.985, "c": 14.381}, "sites": [["Ca", "3a", 0, 0, 0], ["La", "6c", 0, 0, 0.2661], ["Zr", "3b", 0, 0, 0.5], ["O", "18f", 0.04, 0.2999, 0.5868]], "relaxed_in": "r²SCAN", "starting_structure": "a calculated one from the Alexandria database", "slab": {"atoms": 60, "thickness_A": 18.0, "surface_cell": {"a": 5.91, "b": 8.41, "gamma": 91.0}}}, "values": {"surface_energy_J_per_m2": null, "ionisation_energy_eV": null, "electron_affinity_eV": null}, "ground_state": {"method": "r²SCAN", "program": "dft", "energy_above_hull_meV_per_atom": 39, "magnetic_order": "none"}, "notes_on_the_results": {"notes": ["More than 3.5 Å below the face, neighbouring atoms move 0.5 Å against each other as the slab relaxes, so it may no longer be a piece of this crystal. So its figures are unreliable, and none is given as a value."], "on_the_method": {"known_error": "None applies, since it gives no value."}}, "run_times": {"this_property": ["The learned potential PET-OMat, first guess at the structure, which DFT may not use (10 atoms): 10 s on 4 vCPUs (AMD EPYC).", "The learned potential PET-OMat, screening and relaxations of candidate slabs, 3 runs (at most 128 atoms): from 97 s (1 face) to 14 min (14 faces) on 16 vCPUs (AMD EPYC), summing to 18 min.", "r²SCAN relaxation in a fixed cell, 6 runs (6 k-points, cell with vacuum): from 14 s (40 atoms, 7 steps) to 2.2 min (100 atoms, 7 steps) on 16 vCPUs, summing to 5.6 min.", "r²SCAN single point, 7 runs (cell with vacuum): from 14 s (40 atoms, 6 k-points) to 79 s (100 atoms, 8 k-points) on 16 vCPUs, summing to 4.2 min.", "r²SCAN single point, 3 runs: from 10 s (10 atoms, 108 k-points) to 37 s (20 atoms, 48 k-points) on 4 vCPUs (Intel Xeon), summing to 68 s.", "r²SCAN single point with band energies, 3 runs (cell with vacuum): from 2.7 min (60 atoms, 12 k-points, bands at 29 k-points) to 3.3 min (100 atoms, 8 k-points, bands at 22 k-points) on 16 vCPUs (Intel Xeon), summing to 8.7 min.", "r²SCAN single point with band energies, 2 runs (10 atoms, bands at 1 k-point): 7 s (4×4×4 k-mesh) and 8 s (50 k-points) on 4 vCPUs (Intel Xeon).", "HSE06 single point with band energies (10 atoms, 50 k-points, bands at 5 k-points): 14 s on 16 vCPUs (AMD EPYC).", "HSE06 single point (40 atoms, 6 k-points, cell with vacuum): 82 s on 16 vCPUs (Intel Xeon).", "Together these used 10 vCPU-hours.", "These runs were for 3 cuts of its faces together."]}}